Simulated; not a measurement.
{"formula": "In3SnTe4", "space_group": "I4/mmm", "property": "Bader charges", "method": {"name": "r²SCAN+rVV10, with Bader's analysis of the density", "program": "our DFT code", "known_error": "In our tests on over 100 crystals, our DFT code's and VASP's mean charges of an element differed by 0.01 e in the median, and by about 0.3 e at most, in perchlorates, where our DFT code's match a calculation with all the electrons."}, "notes": ["A Bader charge is not an oxidation state: in a salt it's usually smaller, and in an alloy it also counts how the atoms share the space.", "Our own script averages the atoms' charges, and gives any maximum of the density on a bond between two like atoms of a non-metal or metalloid to those atoms.", "Electrons between the atoms, as in an electride, count as an atom's unless the density has a maximum there.", "The values leave out spin–orbit coupling."], "values": {"mean_charges_e": {"In": 0.67, "Sn": 0.67, "Te": -0.67}, "mean_basin_volumes_Å3": {"In": 23.3, "Sn": 24.9, "Te": 36.7}}, "structure": {"cell": {"a": 6.237, "c": 12.413}, "sites": [["In", "2a", 0, 0, 0], ["In", "4d", 0, 0.5, 0.25], ["Sn", "2b", 0, 0, 0.5], ["Te", "4c", 0, 0.5, 0], ["Te", "4e", 0, 0, 0.2487]], "relaxed_in": "r²SCAN+rVV10", "starting_structure": "a calculated one from the Alexandria database"}, "ground_state": {"method": "r²SCAN+rVV10", "program": "our DFT code", "energy_above_hull_meV_per_atom": 46, "magnetic_order": "none"}, "run_times": {"this_property": ["Our DFT code, r²SCAN+rVV10 single point with Bader charges (8 atoms, 392 k-points): 31 s on 4 vCPUs (AMD EPYC)."]}}